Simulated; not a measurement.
{"formula": "Li2Sc2Au2InAl", "space_group": "P-4m2", "property": "Mössbauer parameters", "of": {"nucleus": "197Au"}, "method": {"name": "r²SCAN", "program": "dft", "known_error": "Those of linear gold(I) were 11 to 38% too small, and those of square-planar gold(III) up to 1.9 mm/s off, most of all where the measured one is near zero."}, "notes": ["Spin–orbit coupling is left out, which can move the gradients at and beside Au and In. In our tests it moved some heavy elements' by next to nothing, and Bi's in Bi₂Se₃ by over half.", "Where the asymmetry is near 1, the signs and Vzz's axis say little.", "The line was fitted to shifts from −1.47 to +2.45 mm/s, so one outside that range may be further off.", "The remaining notes are on the crystal's structure and ground state.", "In an intermetallic compound, boride, carbide or silicide of a transition metal, the gap in r²SCAN can be too wide as well as too narrow."], "values": {"sites": {"Au": {"isomer_shift_mm_per_s": null, "quadrupole_splitting_mm_per_s": -0.87, "Vzz_1e21_V_per_m2": -7.2, "asymmetry": 0.96, "Vzz_axis": "at right angles to c"}}}, "structure": {"cell": {"a": 4.594, "c": 6.514}, "sites": [["Li", "2g", 0, 0.5, 0.2588], ["Sc", "1a", 0, 0, 0], ["Sc", "1c", 0.5, 0.5, 0.5], ["Au", "2g", 0, 0.5, 0.7328], ["In", "1b", 0.5, 0.5, 0], ["Al", "1d", 0, 0, 0.5]], "relaxed_in": "r²SCAN", "starting_structure": "a calculated one from the Open Quantum Materials Database"}, "ground_state": {"method": "r²SCAN", "program": "dft", "energy_above_hull_meV_per_atom": 0, "magnetic_order": "none"}, "notes_on_the_results": {"notes": ["The parameters are for atoms at rest. Velocities are for the γ ray of 77.3 keV. The splitting has the sign of eQVzz, for the ground level's tabulated quadrupole moment Q of +547 mb (Stone, IAEA, INDC(NDS)-0833, 2021).", "At Au the isomer shift comes out as +4.67 mm/s.", "By Löwdin's projections in the DFT code, Au's d orbitals hold 9.53 electrons, and dxy + dx²−y² − (dxz + dyz)/2 − dz² is 0.00, with z along the axis of Vzz. These counts move charge from anions to cations, so they compare only between sites with like neighbours, and to about 0.03 electron. A positive imbalance makes Vzz more positive, but uneven p orbitals, which aren't counted, often outweigh it.", "The isomer shift is against a source in Pt, from the density at the nucleus by a straight line that is fitted to the measured shifts of 12 sites. It misses those by nearly a fifth of their range, so the shift isn't given as a value."]}, "run_times": {"this_property": ["r²SCAN single point with electric field gradients (8 atoms, 256 k-points): 15 s on 4 vCPUs (Intel Xeon).", "r²SCAN single point (8 atoms, 256 k-points): 20 s on 4 vCPUs (Intel Xeon).", "Together these used 2.3 vCPU-minutes."]}}